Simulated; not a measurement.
{"formula": "NaPdNp2S4", "space_group": "Cmcm", "property": "magnetic ground state among collinear orders", "method": {"name": "r²SCAN", "program": "dft", "known_error": "On compounds of Ce, Yb and the actinides in our tests, it told rightly whether a magnet has a net moment or is an antiferromagnet in 29 of 41, and gave moments to 30 of 43 that have no magnetic order."}, "notes": ["The moments are spins alone, and a site's is that within a sphere whose radius is about 0.4 of its atom's shortest bond.", "A label such as S1 counts that element's sites, in the structure's order.", "The values with spin–orbit coupling rest on a further run, with no atom moved and the spins started along c. All the others leave it out. A small change in an actinide's spin doesn't show that the coupling matters little.", "The polarisation is averaged over about 0.1 eV.", "A partly filled 5f shell has several states in r²SCAN, and a calculation can end in one that is up to 0.1 eV per atom above the lowest, with another gap and another ranking of the magnetic orders. In our tests, r²SCAN's volumes for metals with moments on uranium, plutonium or americium ran from 6% too small to 15% too large.", "The moments on neptunium are the spins alone, without the orbital moment, which opposes the spin and is usually as large or larger. The real moments on neptunium, and their order, may be quite different, and in many such metals they vanish.", "r²SCAN can give a metal moments that are too large, or that the real one lacks, and can choose the wrong order."], "caution": "Some of these results are doubtful; see the notes after them.", "structure": {"cell": {"a": 4.016, "b": 13.215, "c": 13.818}, "sites": [["Na", "4c", 0, 0.1123, 0.25], ["Pd", "4c", 0, 0.8403, 0.25], ["Np", "8f", 0, 0.3665, 0.069], ["S", "4a", 0, 0, 0], ["S", "4c", 0, 0.448, 0.25], ["S", "8f", 0, 0.2712, 0.6089]], "relaxed_in": "r²SCAN", "starting_structure": "a calculated one from the Alexandria database"}, "values": {"magnetic_order": "ferromagnetic", "kind_of_order_is_decided_in_this_method": true, "net_moment_μB_per_formula_unit": 7.01, "magnetisation_T": 0.45, "site_moments_μB": {"Pd": -0.16, "Np": 3.37, "S1": -0.05, "S2": -0.11, "S3": -0.07}, "spin_polarisation_at_fermi_level_percent": 81, "with_spin_orbit": {"sizes_of_spin_moments_μB": {"Pd": 0.13, "Np": 3.21}, "net_spin_moment_μB_per_formula_unit": 6.75}, "without_it_on_the_same_k_points": {"sizes_of_spin_moments_μB": {"Pd": 0.16, "Np": 3.37}, "net_spin_moment_μB_per_formula_unit": 7.01}, "list_of_orders": [{"order": "parallel spins", "energy_meV_per_magnetic_atom": 0}, {"order": "spins opposed in none of the Np–Np pairs at 4.00 Å, none at 4.03 Å, all at 5.02 Å and none at 5.68 Å", "energy_meV_per_magnetic_atom": 14.6}, {"order": "spins opposed in none of the Np–Np pairs at 4.00 Å, all at 4.03 Å, none at 5.02 Å and all at 5.68 Å", "energy_meV_per_magnetic_atom": 24}, {"order": "spins opposed in all of the Np–Np pairs at 4.00 Å, none at 4.03 Å, none at 5.02 Å and all at 5.68 Å", "energy_meV_per_magnetic_atom": 25}]}, "ground_state": {"method": "r²SCAN", "program": "dft", "energy_above_hull_meV_per_atom": 56}, "notes_on_the_results": {"notes": ["By their coarse meshes of k-points, the list's energies can be several meV off.", "The pairs that S bridges at over 140° are Np–S–Pd at 5.19 Å (170°), all opposed; and Np–S–Np at 5.68 Å (180°), all parallel.", "This is the lowest state found from 13 collinear starts. The list's distances and energies, per Np, are from rougher runs with fewer k-points, on the structure relaxed from parallel spins. With the two compared states relaxed and with the full k-points, the best other state lies 15.9 meV per Np higher. The list leaves out further states, from +27 up.", "The minority spin has a gap of 0.86 eV, with the Fermi level within 0.05 eV of its lower edge. DFT can miss strong correlation in the 5f bands of neptunium, so the real states at the Fermi level may be quite different."]}}